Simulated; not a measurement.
{"formula": "Ca3ScZn4", "space_group": "P4/mmm", "property": "Bader charges", "method": {"name": "r²SCAN, with Bader's analysis of the density", "program": "our DFT code", "known_error": "In our tests on over 100 crystals, our DFT code's and VASP's mean charges of an element differed by 0.01 e in the median, and by about 0.3 e at most, in perchlorates, where our DFT code's match a calculation with all the electrons."}, "notes": ["Sites are numbered by element in the order of the structure's list, and are given only where an element's atoms differ by 0.05 e or more.", "A Bader charge is not an oxidation state: in a salt it's usually smaller, and in an alloy it also counts how the atoms share the space.", "Our own script averages the atoms' charges, and gives any maximum of the density on a bond between two like atoms of a non-metal or metalloid to those atoms.", "Electrons between the atoms, as in an electride, count as an atom's unless the density has a maximum there."], "structure": {"cell": {"a": 3.55, "c": 14.378}, "sites": [["Ca", "1a", 0, 0, 0], ["Ca", "2g", 0, 0, 0.2608], ["Sc", "1b", 0, 0, 0.5], ["Zn", "2h", 0.5, 0.5, 0.1282], ["Zn", "2h", 0.5, 0.5, 0.4003]], "relaxed_in": "r²SCAN", "starting_structure": "a calculated one from the Alexandria database"}, "values": {"mean_charges_e": {"Ca": 1.28, "Sc": 1.43, "Zn": -1.32}, "charges_of_unlike_sites_e": {"Zn1": -1.29, "Zn2": -1.35}, "mean_basin_volumes_Å3": {"Ca": 15.2, "Sc": 13.1, "Zn": 30.6}}, "ground_state": {"method": "r²SCAN", "program": "our DFT code", "energy_above_hull_meV_per_atom": 26, "magnetic_order": "none"}, "run_times": {"this_property": ["Our DFT code, r²SCAN single point with Bader charges (8 atoms, 484 k-points): 21 s on 4 vCPUs (AMD EPYC)."]}}